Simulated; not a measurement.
{"formula": "La2HfSe5", "space_group": "Pnma", "property": "elastic stiffness", "method": {"name": "r²SCAN, from the stresses under strains of about 1% with the atoms relaxed, at 0 K", "program": "dft", "known_error": "In our tests of r²SCAN on semiconductors and insulators without moments, the bulk modulus was typically 6% from the measured one (167 crystals), and the shear modulus 4%, mostly too high (57)."}, "notes": ["The constants are the independent ones, in Voigt's notation, with x along a and y in the plane of a and b.", "The first three moduli are a polycrystal's, as Hill's means of Reuss's and Voigt's bounds, and they give the sound speeds and the Debye temperature. The hydrostatic bulk modulus is a single crystal's, in the limit of zero pressure. The minimum conductivity is Cahill's estimate of what vibrations alone would carry in the same solid fully disordered, at high temperature, and isn't the crystal's.", "An elastically stable crystal can still have unstable vibrations.", "The values leave out spin–orbit coupling.", "The remaining notes are on the crystal's structure and ground state.", "The gap in r²SCAN is typically 20 to 30% too narrow, by our tests."], "structure": {"cell": {"a": 12.05, "b": 8.554, "c": 7.77}, "sites": [["La", "8d", 0.1723, -0.0001, 0.0561], ["Hf", "4c", 0.0086, 0.25, 0.5728], ["Se", "4c", 0.0057, 0.25, 0.9414], ["Se", "4c", 0.1898, 0.25, 0.3593], ["Se", "4c", 0.2929, 0.25, 0.8399], ["Se", "8d", 0.0741, 0.5351, 0.6756]], "relaxed_in": "r²SCAN", "starting_structure": "a calculated one from the Materials Project"}, "values": {"bulk_modulus_GPa": 68.9, "shear_modulus_GPa": 34.2, "young_modulus_GPa": 88.0, "poisson_ratio": 0.29, "elastically_stable": true, "elastic_constants_GPa": {"C11": 90.8, "C12": 62.7, "C13": 32.5, "C22": 136, "C23": 62.7, "C33": 109, "C44": 50.6, "C55": 25.6, "C66": 44.7}, "density_g_per_cm3": 7.06, "hydrostatic_bulk_modulus_GPa": 65.5, "bulk_modulus_bounds_GPa": [65.5, 72.4], "shear_modulus_bounds_GPa": [32.3, 36.1], "universal_anisotropy_index": 0.69, "bulk_over_shear_modulus": 2.02, "young_moduli_along_x_y_z_GPa": [61.8, 76.2, 80.1], "linear_compressibilities_along_x_y_z_per_TPa": [8.34, 0.58, 6.34], "longitudinal_sound_speed_km_per_s": 4.03, "transverse_sound_speed_km_per_s": 2.2, "mean_sound_speed_km_per_s": 2.45, "debye_temperature_K": 250, "minimum_lattice_thermal_conductivity_W_per_m_K": 0.55}, "ground_state": {"method": "r²SCAN", "program": "dft", "energy_above_hull_meV_per_atom": 0, "magnetic_order": "none"}, "run_times": {"this_property": ["r²SCAN relaxation in a fixed cell for the elastic constants, 2 runs (32 atoms, 24 k-points): 48 s (4 steps) and 52 s (5 steps) on 16 vCPUs (AMD EPYC).", "r²SCAN relaxation in a fixed cell for the elastic constants (32 atoms, 24 k-points, 5 steps): 5 s on one H100 GPU.", "r²SCAN relaxation in a fixed cell for the elastic constants, 4 runs (32 atoms, 24 k-points): from 1.8 min (5 steps) to 6.3 min (3 steps) on 4 vCPUs, summing to 17 min.", "Together these used 95 vCPU-minutes and 5 s of an H100."]}}